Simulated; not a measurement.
{"formula": "Ba2PdZn3Ge4", "space_group": "P-4m2", "property": "Bader charges", "method": {"name": "r²SCAN, with Bader's analysis of the density", "program": "our DFT code", "known_error": "In our tests on over 100 crystals, our DFT code's and VASP's mean charges of an element differed by 0.01 e in the median, and by about 0.3 e at most, in perchlorates, where our DFT code's match a calculation with all the electrons."}, "notes": ["Sites are numbered by element in the order of the structure's list, and are given only where an element's atoms differ by 0.05 e or more.", "A Bader charge is not an oxidation state: in a salt it's usually smaller, and in an alloy it also counts how the atoms share the space.", "Our own script averages the atoms' charges, and gives any maximum of the density on a bond between two like atoms of a non-metal or metalloid to those atoms.", "Electrons between the atoms, as in an electride, count as an atom's unless the density has a maximum there."], "structure": {"cell": {"a": 4.519, "c": 10.546}, "sites": [["Ba", "2g", 0, 0.5, 0.2488], ["Pd", "1a", 0, 0, 0], ["Zn", "1b", 0.5, 0.5, 0], ["Zn", "2g", 0, 0.5, 0.6288], ["Ge", "1c", 0.5, 0.5, 0.5], ["Ge", "1d", 0, 0, 0.5], ["Ge", "2g", 0, 0.5, 0.8792]], "relaxed_in": "r²SCAN", "starting_structure": "a calculated one from the Alexandria database"}, "values": {"mean_charges_e": {"Ba": 1.24, "Pd": -0.58, "Zn": 0.06, "Ge": -0.52}, "charges_of_unlike_sites_e": {"Zn1": 0.16, "Zn2": 0.01}, "mean_basin_volumes_Å3": {"Ba": 25.3, "Pd": 21.6, "Zn": 16.9, "Ge": 23.1}}, "ground_state": {"method": "r²SCAN", "program": "our DFT code", "energy_above_hull_meV_per_atom": 63, "magnetic_order": "none"}, "run_times": {"this_property": ["Our DFT code, r²SCAN single point with Bader charges (10 atoms, 384 k-points): 37 s on 4 vCPUs (AMD EPYC)."]}}